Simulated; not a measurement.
{"formula": "SrRh2Zn3", "space_group": "P6/mmm", "property": "relaxed structure and formation energy", "method": {"name": "r²SCAN", "program": "dft", "known_error": "On alloys and other crystals with few anions or none in our tests, it missed measured formation enthalpies by 0.05 eV per atom and volumes by 1.5% on average. Its competing phases and elements may have used any of our builds. Put on one zero, their energies agreed within 0.13 meV per atom in nine of ten, but about one magnetic run in fifty ended in another state."}, "notes": ["A learned potential took the relaxation's first steps, and DFT finished it. No distortion of lower symmetry was looked for, except any that an order of spins or orbitals brings, so the crystal may be unstable against one.", "The hull is built from a list of measured and predicted phases of these elements, in the same method. Most of those were relaxed by a learned potential and then loosely by DFT, which in a few left the potential's cell as it was.", "In our tests the cohesive energies of 22 transition metals missed by 0.4 eV per atom on average, and a compound carries its elements' errors in proportion.", "The states at the Fermi level are averaged over about 0.1 eV.", "The formation energy is relative to fcc Sr (ferromagnetic in r²SCAN, unlike the real metal; the moments lower that metal by about 8 meV per Sr atom), fcc Rh and hcp Zn."], "values": {"formation_energy_eV_per_atom": -0.458, "energy_above_hull_meV_per_atom": 0, "cohesive_energy_eV_per_atom": 3.31, "band_gap_eV": 0.0, "states_at_fermi_level_per_eV_per_atom": 0.22, "unenhanced_sommerfeld_coefficient_mJ_per_K2_per_mol_of_atoms": 0.52, "density_g_per_cm3": 7.61, "volume_Å3_per_atom": 17.81, "magnetic_order": "none", "dimensions_of_bonding": 3, "is_polar": false, "nearest_neighbours_Å": {"Rh–Zn": 2.55, "Sr–Rh": 3.23}, "neighbours": {"Sr": "6 Rh at 3.23 Å, 12 Zn at 3.42 Å and 2 Sr at 3.93 Å", "Rh": "6 Zn at 2.55 Å, 3 Sr at 3.23 Å and 3 Rh at 3.23 Å", "Zn": "4 Rh at 2.55 Å, 4 Zn at 2.80 Å and 4 Sr at 3.42 Å"}, "lowest_mixture_of_other_formulas": [{"formula": "Rh3Zn4", "space_group": "R-3", "share_of_atoms": 0.389, "formation_energy_eV_per_atom": -0.451, "structure_is_from": "Alexandria"}, {"formula": "Sr2Rh2Zn3", "space_group": "C2/m", "share_of_atoms": 0.389, "formation_energy_eV_per_atom": -0.418, "structure_is_from": "Alexandria"}, {"formula": "SrRhZn2", "space_group": "Pnma", "share_of_atoms": 0.222, "formation_energy_eV_per_atom": -0.416, "structure_is_from": "Alexandria"}], "energy_above_that_mixture_meV_per_atom": -28}, "structure": {"cell": {"a": 5.599, "c": 3.935}, "sites": [["Sr", "1a", 0, 0, 0], ["Rh", "2c", "1/3", "2/3", 0], ["Zn", "3g", 0.5, 0, 0.5]], "relaxed_in": "r²SCAN", "before_relaxation": {"source": "a calculated one from the Alexandria database", "space_group": "P6/mmm", "cell": {"a": 5.65, "c": 3.995}, "sites": [["Sr", "1a", 0, 0, 0], ["Rh", "2c", "1/3", "2/3", 0], ["Zn", "3g", 0.5, 0, 0.5]]}}, "notes_on_the_results": {"notes": ["Another structure of this formula, one from Alexandria in space group Cmcm, lies 4 meV per atom above the crystal, which counts as a tie, and its volume is about 4% larger.", "The relaxed crystal is itself among the listed phases, one from Alexandria.", "No lower state came from starting with parallel spins.", "Its electrons could fill whole bands, but these overlap the next by at least 0.86 eV."]}, "run_times": {"relaxation_and_ground_state": ["The learned potential PET-MAD, first guess at the structure, which DFT may not use (6 atoms): 11 s on 4 vCPUs (AMD EPYC).", "r²SCAN single point, 5 runs (6 atoms): from 6 s (441 k-points, light settings) to 9 s (441 k-points, spin-polarised, light settings) on 4 vCPUs, summing to 39 s.", "r²SCAN relaxation (6 atoms, 490 k-points, 5 steps): 14 s on 4 vCPUs (AMD EPYC).", "r²SCAN relaxation (6 atoms, 1,053 k-points, 5 steps): 7 s on 16 vCPUs (AMD EPYC).", "r²SCAN single point with band energies (6 atoms, 490 k-points, bands at 185 k-points): 12 s on 4 vCPUs (AMD EPYC).", "Together these used 6.9 vCPU-minutes."]}}